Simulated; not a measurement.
{"formula": "Mg2Zr3Ag2", "space_group": "Cmmm", "property": "relaxed structure and formation energy", "method": {"name": "r²SCAN", "program": "dft", "known_error": "On alloys and other crystals with few anions or none in our tests, it missed measured formation enthalpies by 0.05 eV per atom and volumes by 1.5% on average. Its competing phases and elements may have used any of our builds. Put on one zero, their energies agreed within 0.13 meV per atom in nine of ten, but about one magnetic run in fifty ended in another state."}, "notes": ["A learned potential took the relaxation's first steps, and DFT finished it. No distortion of lower symmetry was looked for, except any that an order of spins or orbitals brings, so the crystal may be unstable against one.", "The hull is built from a list of measured and predicted phases of these elements, in the same method. Most of those were relaxed by a learned potential and then loosely by DFT, which in a few left the potential's cell as it was.", "In our tests the cohesive energies of 22 transition metals missed by 0.4 eV per atom on average, and a compound carries its elements' errors in proportion.", "The states at the Fermi level are averaged over about 0.1 eV.", "A label such as Zr1 counts that element's sites, in the structure's order.", "The formation energy is relative to hcp Mg, ω-Zr (lower in r²SCAN than its usual form) and fcc Ag.", "Our list of phases has no other structure of this formula, so none was compared."], "structure": {"cell": {"a": 3.284, "b": 28.202, "c": 3.238}, "sites": [["Mg", "4i", 0, 0.2027, 0], ["Zr", "2c", 0.5, 0, 0.5], ["Zr", "4i", 0, 0.0759, 0], ["Ag", "4j", 0, 0.3558, 0.5]], "relaxed_in": "r²SCAN", "before_relaxation": {"source": "a calculated one from the Alexandria database", "space_group": "Cmmm", "cell": {"a": 3.215, "b": 29.429, "c": 3.203}, "sites": [["Mg", "4i", 0, 0.2038, 0], ["Zr", "2c", 0.5, 0, 0.5], ["Zr", "4i", 0, 0.0746, 0], ["Ag", "4j", 0, 0.3555, 0.5]]}}, "values": {"formation_energy_eV_per_atom": -0.046, "energy_above_hull_meV_per_atom": 74, "cohesive_energy_eV_per_atom": 3.79, "band_gap_eV": 0.0, "states_at_fermi_level_per_eV_per_atom": 0.62, "unenhanced_sommerfeld_coefficient_mJ_per_K2_per_mol_of_atoms": 1.47, "density_g_per_cm3": 5.96, "volume_Å3_per_atom": 21.42, "magnetic_order": "none", "dimensions_of_bonding": 3, "is_polar": false, "nearest_neighbours_Å": {"Mg–Ag": 2.84, "Zr–Ag": 3.0, "Zr–Zr": 3.15}, "neighbours": {"Mg": "4 Ag at 2.84 Å and 6 Mg (2 at 3.13, 2 at 3.24 and 2 at 3.28 Å)", "Zr1": "12 Zr (8 at 3.15, 2 at 3.24 and 2 at 3.28 Å) [cuboctahedron]", "Zr2": "4 Ag at 3.00 Å and 8 Zr (4 at 3.15, 2 at 3.24 and 2 at 3.28 Å)", "Ag": "4 Mg at 2.84 Å, 4 Zr at 3.00 Å and 4 Ag (2 at 3.24 and 2 at 3.28 Å) [distorted cuboctahedron]"}, "shortest_distances_of_other_pairs_Å": {"Mg–Zr": 3.58}, "lowest_mixture_of_other_formulas": [{"formula": "MgAg", "space_group": "Pm-3m", "share_of_atoms": 0.571, "formation_energy_eV_per_atom": -0.211, "structure_is_from": "the Materials Project"}, {"formula": "Zr", "share_of_atoms": 0.429}], "energy_above_that_mixture_meV_per_atom": 74}, "notes_on_the_results": {"notes": ["No lower state came from starting with parallel or opposed spins."]}, "run_times": {"relaxation_and_ground_state": ["The learned potential PET-MAD, first guess at the structure, which DFT may not use (7 atoms): 19 s on 4 vCPUs (AMD EPYC).", "r²SCAN single point, 10 runs (7 atoms): from 9 s (216 k-points, light settings) to 21 s (216 k-points, spin-polarised, light settings) on 4 vCPUs, summing to 2.3 min.", "r²SCAN single point, 4 runs (14 atoms, spin-polarised, light settings): from 13 s (144 k-points) to 16 s (154 k-points) on 16 vCPUs (AMD EPYC), summing to 58 s.", "r²SCAN relaxation (7 atoms, 252 k-points, 8 steps): 11 s on 16 vCPUs (AMD EPYC).", "r²SCAN single point with band energies (7 atoms, 288 k-points, bands at 257 k-points): 11 s on 16 vCPUs (AMD EPYC).", "Together these used 32 vCPU-minutes."]}}